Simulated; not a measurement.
{"formula": "Sr3Te4O11", "space_group": "P-1", "property": "infrared spectrum", "method": {"name": "r²SCAN, from the harmonic vibrations at Γ and the Born charges", "program": "dft", "known_error": "In our tests of r²SCAN on 200 measured infrared and Raman lines of 41 crystals, half of the frequencies were within 1.6% and nine in ten within 7%, soft ones worst, but no intensity was compared with a measurement."}, "notes": ["By symmetry, the optical modes are 54Ag, seen in Raman spectra alone; and 51Au, seen in infrared spectra alone.", "Only a few kinds of bond are examined in naming a mode's motion, so it may also stretch others.", "The lines are at their harmonic, transverse frequencies. Stability away from Γ wasn't calculated. Intensities are areas, averaged over directions and for a mole of the formula as it's written. A relative one has the largest as 100, and is null where symmetry forbids the line. Only the main shares of the kinetic energy are given.", "The values leave out spin–orbit coupling.", "The remaining notes are on the crystal's structure and ground state.", "A measured crystal that otherwise matches it is reported with a distortion to a lower symmetry, which the calculated one lacks.", "The gap in r²SCAN is typically 20 to 30% too narrow, by our tests."], "structure": {"cell": {"a": 7.538, "b": 9.309, "c": 9.587, "alpha": 97.95, "beta": 109.67, "gamma": 101.83}, "sites": [["Sr", "2i", 0.1367, 0.4201, 0.1778], ["Sr", "2i", 0.2956, 0.5413, 0.6155], ["Sr", "2i", 0.3093, 0.0316, 0.1189], ["Te", "2i", 0.0139, 0.7521, 0.2736], ["Te", "2i", 0.0769, 0.8592, 0.7005], ["Te", "2i", 0.4596, 0.196, 0.547], ["Te", "2i", 0.4966, 0.6899, 0.0393], ["O", "2i", 0.0084, 0.9363, 0.8595], ["O", "2i", 0.0261, 0.649, 0.0989], ["O", "2i", 0.0474, 0.605, 0.3857], ["O", "2i", 0.1679, 0.2853, 0.4055], ["O", "2i", 0.1989, 0.7254, 0.7984], ["O", "2i", 0.2976, 0.3592, 0.8088], ["O", "2i", 0.3085, 0.8617, 0.3331], ["O", "2i", 0.3968, 0.3185, 0.1101], ["O", "2i", 0.4296, 0.1014, 0.8945], ["O", "2i", 0.4396, 0.597, 0.3732], ["O", "2i", 0.4795, 0.8091, 0.6243]], "relaxed_in": "r²SCAN", "starting_structure": "a measured one from the Crystallography Open Database"}, "values": {"infrared_active_lines": 51, "strongest_line_cm-1": 554, "its_intensity_km_per_mol": 1556, "total_intensity_km_per_mol": 11082, "highest_polar_longitudinal_frequency_cm-1": 794, "lines": [{"frequency_cm-1": 35, "symmetry": "Au", "relative_intensity": 2, "raman_active": false, "kinetic_energy": "O 38%, Te 35%, Sr 27%"}, {"frequency_cm-1": 45, "symmetry": "Ag", "relative_intensity": null, "raman_active": true, "kinetic_energy": "Te 75%, O 17%", "motion": "shifts Te₃O₈ groups"}, {"frequency_cm-1": 55, "symmetry": "Ag", "relative_intensity": null, "raman_active": true, "kinetic_energy": "Te 60%, O 22%, Sr 18%"}, {"frequency_cm-1": 63, "symmetry": "Au", "relative_intensity": 3, "raman_active": false, "kinetic_energy": "Te 58%, O 21%, Sr 21%"}, {"frequency_cm-1": 73, "symmetry": "Ag", "relative_intensity": null, "raman_active": true, "kinetic_energy": "Te 64%, O 22%", "motion": "shifts TeO₃ groups"}, {"frequency_cm-1": 73, "symmetry": "Au", "relative_intensity": 6, "raman_active": false, "kinetic_energy": "Te 54%, Sr 26%, O 20%"}, {"frequency_cm-1": 78, "symmetry": "Ag", "relative_intensity": null, "raman_active": true, "kinetic_energy": "Te 42%, O 31%, Sr 27%"}, {"frequency_cm-1": 82, "symmetry": "Au", "relative_intensity": 2, "raman_active": false, "kinetic_energy": "Te 59%, Sr 24%, O 17%"}, {"frequency_cm-1": 83, "symmetry": "Ag", "relative_intensity": null, "raman_active": true, "kinetic_energy": "Te 56%, Sr 24%, O 20%"}, {"frequency_cm-1": 84, "symmetry": "Ag", "relative_intensity": null, "raman_active": true, "kinetic_energy": "Te 54%, O 25%, Sr 21%"}, {"frequency_cm-1": 89, "symmetry": "Ag", "relative_intensity": null, "raman_active": true, "kinetic_energy": "Sr 48%, Te 36%, O 16%"}, {"frequency_cm-1": 89, "symmetry": "Au", "relative_intensity": 0, "raman_active": false, "kinetic_energy": "Te 53%, O 26%, Sr 21%"}, {"frequency_cm-1": 91, "symmetry": "Au", "relative_intensity": 10, "raman_active": false, "kinetic_energy": "Te 57%, O 24%, Sr 19%"}, {"frequency_cm-1": 96, "symmetry": "Ag", "relative_intensity": null, "raman_active": true, "kinetic_energy": "Te 40%, Sr 39%, O 21%"}, {"frequency_cm-1": 100, "symmetry": "Ag", "relative_intensity": null, "raman_active": true, "kinetic_energy": "Te 48%, Sr 34%, O 18%"}, {"frequency_cm-1": 100, "symmetry": "Au", "relative_intensity": 0, "raman_active": false, "kinetic_energy": "Sr 49%, Te 35%, O 16%"}, {"frequency_cm-1": 102, "symmetry": "Au", "relative_intensity": 0, "raman_active": false, "kinetic_energy": "Te 57%, Sr 22%, O 21%", "motion": "bends Te₃O₈ groups"}, {"frequency_cm-1": 102, "symmetry": "Ag", "relative_intensity": null, "raman_active": true, "kinetic_energy": "Te 58%, Sr 23%, O 19%"}, {"frequency_cm-1": 107, "symmetry": "Ag", "relative_intensity": null, "raman_active": true, "kinetic_energy": "O 40%, Te 33%, Sr 26%"}, {"frequency_cm-1": 111, "symmetry": "Ag", "relative_intensity": null, "raman_active": true, "kinetic_energy": "Te 50%, Sr 25%, O 25%"}, {"frequency_cm-1": 112, "symmetry": "Au", "relative_intensity": 3, "raman_active": false, "kinetic_energy": "Sr 43%, Te 42%"}, {"frequency_cm-1": 115, "symmetry": "Ag", "relative_intensity": null, "raman_active": true, "kinetic_energy": "Sr 41%, Te 38%, O 21%"}, {"frequency_cm-1": 118, "symmetry": "Au", "relative_intensity": 9, "raman_active": false, "kinetic_energy": "Te 42%, O 29%, Sr 29%"}, {"frequency_cm-1": 122, "symmetry": "Ag", "relative_intensity": null, "raman_active": true, "kinetic_energy": "Sr 52%, Te 30%, O 18%"}, {"frequency_cm-1": 123, "symmetry": "Au", "relative_intensity": 3, "raman_active": false, "kinetic_energy": "Sr 57%, O 28%"}, {"frequency_cm-1": 127, "symmetry": "Au", "relative_intensity": 1, "raman_active": false, "kinetic_energy": "Te 55%, O 25%, Sr 20%"}, {"frequency_cm-1": 128, "symmetry": "Ag", "relative_intensity": null, "raman_active": true, "kinetic_energy": "Te 44%, O 44%"}, {"frequency_cm-1": 131, "symmetry": "Ag", "relative_intensity": null, "raman_active": true, "kinetic_energy": "Sr 41%, Te 31%, O 28%"}, {"frequency_cm-1": 134, "symmetry": "Au", "relative_intensity": 9, "raman_active": false, "kinetic_energy": "O 43%, Sr 43%"}, {"frequency_cm-1": 137, "symmetry": "Ag", "relative_intensity": null, "raman_active": true, "kinetic_energy": "Sr 45%, Te 32%, O 24%"}, {"frequency_cm-1": 139, "symmetry": "Au", "relative_intensity": 7, "raman_active": false, "kinetic_energy": "Sr 48%, Te 28%, O 25%"}, {"frequency_cm-1": 142, "symmetry": "Au", "relative_intensity": 5, "raman_active": false, "kinetic_energy": "Sr 47%, Te 28%, O 26%"}, {"frequency_cm-1": 142, "symmetry": "Ag", "relative_intensity": null, "raman_active": true, "kinetic_energy": "Sr 65%, Te 20%, O 15%"}, {"frequency_cm-1": 145, "symmetry": "Ag", "relative_intensity": null, "raman_active": true, "kinetic_energy": "Sr 42%, O 35%, Te 23%"}, {"frequency_cm-1": 150, "symmetry": "Au", "relative_intensity": 4, "raman_active": false, "kinetic_energy": "Sr 68%, Te 19%"}, {"frequency_cm-1": 153, "symmetry": "Ag", "relative_intensity": null, "raman_active": true, "kinetic_energy": "Sr 67%, Te 23%"}, {"frequency_cm-1": 157, "symmetry": "Au", "relative_intensity": 8, "raman_active": false, "kinetic_energy": "Sr 53%, O 31%, Te 17%"}, {"frequency_cm-1": 163, "symmetry": "Au", "relative_intensity": 7, "raman_active": false, "kinetic_energy": "Sr 45%, O 37%, Te 18%"}, {"frequency_cm-1": 166, "symmetry": "Ag", "relative_intensity": null, "raman_active": true, "kinetic_energy": "O 48%, Sr 31%, Te 21%", "motion": "bends Te₃O₈ groups"}, {"frequency_cm-1": 174, "symmetry": "Au", "relative_intensity": 2, "raman_active": false, "kinetic_energy": "O 40%, Te 36%, Sr 24%"}, {"frequency_cm-1": 175, "symmetry": "Ag", "relative_intensity": null, "raman_active": true, "kinetic_energy": "Sr 43%, O 32%, Te 26%"}, {"frequency_cm-1": 178, "symmetry": "Au", "relative_intensity": 21, "raman_active": false, "kinetic_energy": "O 55%, Te 25%, Sr 21%"}, {"frequency_cm-1": 180, "symmetry": "Ag", "relative_intensity": null, "raman_active": true, "kinetic_energy": "O 54%, Sr 29%, Te 17%"}, {"frequency_cm-1": 180, "symmetry": "Ag", "relative_intensity": null, "raman_active": true, "kinetic_energy": "Sr 55%, O 34%"}, {"frequency_cm-1": 186, "symmetry": "Au", "relative_intensity": 8, "raman_active": false, "kinetic_energy": "O 68%, Sr 18%"}, {"frequency_cm-1": 190, "symmetry": "Ag", "relative_intensity": null, "raman_active": true, "kinetic_energy": "O 77%"}, {"frequency_cm-1": 191, "symmetry": "Au", "relative_intensity": 3, "raman_active": false, "kinetic_energy": "O 61%, Sr 20%, Te 19%"}, {"frequency_cm-1": 203, "symmetry": "Ag", "relative_intensity": null, "raman_active": true, "kinetic_energy": "O 75%"}, {"frequency_cm-1": 204, "symmetry": "Au", "relative_intensity": 8, "raman_active": false, "kinetic_energy": "O 86%", "motion": "bends Te₃O₈ groups"}, {"frequency_cm-1": 206, "symmetry": "Au", "relative_intensity": 12, "raman_active": false, "kinetic_energy": "O 63%, Sr 22%, Te 16%", "motion": "bends Te₃O₈ groups"}, {"frequency_cm-1": 211, "symmetry": "Ag", "relative_intensity": null, "raman_active": true, "kinetic_energy": "O 70%, Te 19%", "motion": "bends Te₃O₈ groups"}, {"frequency_cm-1": 214, "symmetry": "Ag", "relative_intensity": null, "raman_active": true, "kinetic_energy": "O 86%"}, {"frequency_cm-1": 215, "symmetry": "Au", "relative_intensity": 7, "raman_active": false, "kinetic_energy": "O 66%, Sr 20%"}, {"frequency_cm-1": 223, "symmetry": "Au", "relative_intensity": 3, "raman_active": false, "kinetic_energy": "O 86%"}, {"frequency_cm-1": 226, "symmetry": "Ag", "relative_intensity": null, "raman_active": true, "kinetic_energy": "O 74%", "motion": "bends Te₃O₈ groups"}, {"frequency_cm-1": 266, "symmetry": "Au", "relative_intensity": 7, "raman_active": false, "kinetic_energy": "O 79%, Te 19%", "motion": "bends Te₃O₈ groups"}, {"frequency_cm-1": 279, "symmetry": "Ag", "relative_intensity": null, "raman_active": true, "kinetic_energy": "O 86%", "motion": "bends Te₃O₈ groups"}, {"frequency_cm-1": 280, "symmetry": "Ag", "relative_intensity": null, "raman_active": true, "kinetic_energy": "O 89%", "motion": "bends Te₃O₈ groups"}, {"frequency_cm-1": 286, "symmetry": "Ag", "relative_intensity": null, "raman_active": true, "kinetic_energy": "O 92%", "motion": "bends Te₃O₈ groups"}, {"frequency_cm-1": 287, "symmetry": "Au", "relative_intensity": 10, "raman_active": false, "kinetic_energy": "O 89%", "motion": "bends Te₃O₈ groups"}, {"frequency_cm-1": 297, "symmetry": "Au", "relative_intensity": 12, "raman_active": false, "kinetic_energy": "O 92%", "motion": "bends Te₃O₈ groups"}, {"frequency_cm-1": 307, "symmetry": "Au", "relative_intensity": 9, "raman_active": false, "kinetic_energy": "O 91%", "motion": "bends Te₃O₈ groups"}, {"frequency_cm-1": 313, "symmetry": "Ag", "relative_intensity": null, "raman_active": true, "kinetic_energy": "O 95%", "motion": "bends Te₃O₈ groups"}, {"frequency_cm-1": 317, "symmetry": "Au", "relative_intensity": 71, "raman_active": false, "kinetic_energy": "O 94%", "motion": "bends Te₃O₈ groups"}, {"frequency_cm-1": 322, "symmetry": "Ag", "relative_intensity": null, "raman_active": true, "kinetic_energy": "O 94%", "motion": "bends Te₃O₈ groups"}, {"frequency_cm-1": 326, "symmetry": "Au", "relative_intensity": 13, "raman_active": false, "kinetic_energy": "O 89%", "motion": "bends Te₃O₈ groups"}, {"frequency_cm-1": 329, "symmetry": "Ag", "relative_intensity": null, "raman_active": true, "kinetic_energy": "O 82%, Te 16%"}, {"frequency_cm-1": 342, "symmetry": "Ag", "relative_intensity": null, "raman_active": true, "kinetic_energy": "O 94%", "motion": "bends Te₃O₈ groups"}, {"frequency_cm-1": 343, "symmetry": "Au", "relative_intensity": 12, "raman_active": false, "kinetic_energy": "O 91%"}, {"frequency_cm-1": 347, "symmetry": "Ag", "relative_intensity": null, "raman_active": true, "kinetic_energy": "O 91%", "motion": "bends Te₃O₈ groups"}, {"frequency_cm-1": 349, "symmetry": "Au", "relative_intensity": 7, "raman_active": false, "kinetic_energy": "O 89%"}, {"frequency_cm-1": 356, "symmetry": "Au", "relative_intensity": 16, "raman_active": false, "kinetic_energy": "O 92%", "motion": "bends Te₃O₈ groups"}, {"frequency_cm-1": 362, "symmetry": "Ag", "relative_intensity": null, "raman_active": true, "kinetic_energy": "O 93%", "motion": "bends Te₃O₈ groups"}, {"frequency_cm-1": 366, "symmetry": "Ag", "relative_intensity": null, "raman_active": true, "kinetic_energy": "O 94%", "motion": "bends TeO₃ groups"}, {"frequency_cm-1": 374, "symmetry": "Au", "relative_intensity": 4, "raman_active": false, "kinetic_energy": "O 96%"}, {"frequency_cm-1": 380, "symmetry": "Ag", "relative_intensity": null, "raman_active": true, "kinetic_energy": "O 89%"}, {"frequency_cm-1": 381, "symmetry": "Au", "relative_intensity": 26, "raman_active": false, "kinetic_energy": "O 87%", "motion": "bends TeO₃ groups"}, {"frequency_cm-1": 386, "symmetry": "Ag", "relative_intensity": null, "raman_active": true, "kinetic_energy": "O 91%", "motion": "bends Te₃O₈ groups"}, {"frequency_cm-1": 397, "symmetry": "Au", "relative_intensity": 4, "raman_active": false, "kinetic_energy": "O 94%", "motion": "bends Te₃O₈ groups"}, {"frequency_cm-1": 408, "symmetry": "Ag", "relative_intensity": null, "raman_active": true, "kinetic_energy": "O 93%", "motion": "bends Te₃O₈ groups"}, {"frequency_cm-1": 412, "symmetry": "Au", "relative_intensity": 6, "raman_active": false, "kinetic_energy": "O 91%", "motion": "bends Te₃O₈ groups"}, {"frequency_cm-1": 435, "symmetry": "Au", "relative_intensity": 3, "raman_active": false, "kinetic_energy": "O 94%", "motion": "bends Te₃O₈ groups"}, {"frequency_cm-1": 441, "symmetry": "Ag", "relative_intensity": null, "raman_active": true, "kinetic_energy": "O 95%", "motion": "bends Te₃O₈ groups"}, {"frequency_cm-1": 547, "symmetry": "Ag", "relative_intensity": null, "raman_active": true, "kinetic_energy": "O 94%", "motion": "stretches Te–O antisymmetrically"}, {"frequency_cm-1": 554, "symmetry": "Au", "relative_intensity": 100, "raman_active": false, "kinetic_energy": "O 94%", "motion": "stretches Te–O antisymmetrically"}, {"frequency_cm-1": 620, "symmetry": "Au", "relative_intensity": 30, "raman_active": false, "kinetic_energy": "O 91%", "motion": "stretches Te–O"}, {"frequency_cm-1": 623, "symmetry": "Ag", "relative_intensity": null, "raman_active": true, "kinetic_energy": "O 92%", "motion": "stretches Te–O"}, {"frequency_cm-1": 651, "symmetry": "Au", "relative_intensity": 50, "raman_active": false, "kinetic_energy": "O 89%", "motion": "stretches Te–O antisymmetrically"}, {"frequency_cm-1": 659, "symmetry": "Ag", "relative_intensity": null, "raman_active": true, "kinetic_energy": "O 89%", "motion": "stretches Te–O antisymmetrically"}, {"frequency_cm-1": 684, "symmetry": "Au", "relative_intensity": 48, "raman_active": false, "kinetic_energy": "O 88%", "motion": "stretches Te–O antisymmetrically"}, {"frequency_cm-1": 693, "symmetry": "Au", "relative_intensity": 44, "raman_active": false, "kinetic_energy": "O 88%", "motion": "stretches Te–O antisymmetrically"}, {"frequency_cm-1": 695, "symmetry": "Ag", "relative_intensity": null, "raman_active": true, "kinetic_energy": "O 89%", "motion": "stretches Te–O antisymmetrically"}, {"frequency_cm-1": 710, "symmetry": "Au", "relative_intensity": 40, "raman_active": false, "kinetic_energy": "O 89%", "motion": "stretches Te–O antisymmetrically"}, {"frequency_cm-1": 711, "symmetry": "Ag", "relative_intensity": null, "raman_active": true, "kinetic_energy": "O 88%", "motion": "stretches Te–O antisymmetrically"}, {"frequency_cm-1": 725, "symmetry": "Ag", "relative_intensity": null, "raman_active": true, "kinetic_energy": "O 89%", "motion": "stretches Te–O antisymmetrically"}, {"frequency_cm-1": 727, "symmetry": "Au", "relative_intensity": 2, "raman_active": false, "kinetic_energy": "O 90%", "motion": "stretches Te–O"}, {"frequency_cm-1": 737, "symmetry": "Ag", "relative_intensity": null, "raman_active": true, "kinetic_energy": "O 90%", "motion": "stretches Te–O"}, {"frequency_cm-1": 742, "symmetry": "Au", "relative_intensity": 10, "raman_active": false, "kinetic_energy": "O 92%", "motion": "stretches Te–O symmetrically"}, {"frequency_cm-1": 752, "symmetry": "Au", "relative_intensity": 23, "raman_active": false, "kinetic_energy": "O 92%", "motion": "stretches Te–O"}, {"frequency_cm-1": 754, "symmetry": "Ag", "relative_intensity": null, "raman_active": true, "kinetic_energy": "O 91%", "motion": "stretches Te–O"}, {"frequency_cm-1": 758, "symmetry": "Ag", "relative_intensity": null, "raman_active": true, "kinetic_energy": "O 92%", "motion": "stretches Te–O"}, {"frequency_cm-1": 767, "symmetry": "Au", "relative_intensity": 16, "raman_active": false, "kinetic_energy": "O 92%", "motion": "stretches Te–O"}, {"frequency_cm-1": 774, "symmetry": "Ag", "relative_intensity": null, "raman_active": true, "kinetic_energy": "O 92%", "motion": "stretches Te–O"}, {"frequency_cm-1": 779, "symmetry": "Au", "relative_intensity": 6, "raman_active": false, "kinetic_energy": "O 91%", "motion": "stretches Te–O"}, {"frequency_cm-1": 786, "symmetry": "Ag", "relative_intensity": null, "raman_active": true, "kinetic_energy": "O 91%", "motion": "stretches Te–O symmetrically"}]}, "ground_state": {"method": "r²SCAN", "program": "dft", "energy_above_hull_meV_per_atom": 0, "magnetic_order": "none"}, "notes_on_the_results": {"notes": ["The Born charges, as means over directions and each element's atoms, are 2.63 for Sr, 3.31 for Te and −1.92 for O. A line's dipole needn't follow from the mean Born charges, since their principal values run from 1.92 to 6.13 for Te and from −4.49 to −1.00 for O.", "The remaining notes are on the crystal's structure and ground state.", "The crystal's relaxation began in space group P1 with 36 atoms in the primitive cell, and ended within 0.03 Å of the higher symmetry of space group P-1."]}, "run_times": {"this_property": ["r²SCAN DFPT Γ-point phonons, permittivity and Born charges with their ground state (36 atoms, 18 k-points, further k-points of its own for the field's response): 4.1 min on 16 vCPUs (AMD EPYC)."]}}